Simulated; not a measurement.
{"formula": "Ba4MnAs4", "space_group": "P4_2/nmc", "property": "plasma frequency and Fermi velocity", "method": {"name": "r²SCAN+rVV10", "program": "The DFT code and BoltzTraP2 26.3.1", "known_error": "In our tests on 28 metals, its plasma frequencies missed the measured ones by 13% in the median and were mostly too high, most of all in the magnets Fe and FeSn, at 1.7 and 2.6 times the measured."}, "notes": ["BoltzTraP2 interpolated the bands from 630 irreducible k-points. The sums over the Fermi surface are at 300 K, without spin–orbit coupling. The plasma frequency is Drude's, unscreened. All electrons are taken to have one mean free path λ, which isn't calculated. Correlations that make electrons heavier are left out.", "These are the figures of the magnetic order that is given, and can change much with that order.", "The remaining notes are on the crystal's structure and ground state.", "r²SCAN+rVV10 can give a metal moments that are too large, or that the real one lacks, and can choose the wrong order."], "structure": {"origin_choice": 2, "cell": {"a": 9.387, "c": 6.811}, "sites": [["Ba", "8g", 0.25, 0.0207, 0.5709], ["Mn", "2a", 0.75, 0.25, 0.75], ["As", "8g", 0.25, 0.529, 0.0598]], "relaxed_in": "r²SCAN+rVV10", "starting_structure": "a calculated one from the Alexandria database"}, "values": {"plasma_frequency_eV": 0.94, "rms_fermi_velocity_1e5_m_per_s": 1.85, "resistivity_times_mean_free_path_1e-16_ohm_m2": 113, "lowest_plasma_frequency_eV": 0.68, "highest_plasma_frequency_eV": 1.05, "resistivity_times_mean_free_path_along_best_axis_1e-16_ohm_m2": 93.4, "resistivity_times_mean_free_path_along_worst_axis_1e-16_ohm_m2": 198, "spin_polarisation_of_current_percent": 100}, "ground_state": {"method": "r²SCAN+rVV10", "program": "dft", "energy_above_hull_meV_per_atom": 106, "magnetic_order": "ferromagnetic"}, "notes_on_the_results": {"notes": ["The plasma frequency is 1.05 eV in the ab plane and 0.68 along c, with a root mean square of 0.94.", "The resistivity times λ is 93.4 × 10⁻¹⁶ Ω m² in the ab plane and 198 along c, with a harmonic mean of 113.", "The mean plasma frequency is 0.94 eV for the majority spin and 0.04 eV for the minority spin, which add in squares. In these sums the two spins have 0.33 and 0.00 states per eV and atom. With one relaxation time, the current's spin polarisation is 100%, in favour of the majority spin."]}, "run_times": {"this_property": ["r²SCAN+rVV10 single point with band energies, 10 runs (18 atoms, 256 k-points, spin-polarised): from 49 s (bands at 24 k-points) to 4.2 min (bands at 320 k-points) on 16 vCPUs, summing to 25 min.", "BoltzTraP2, band interpolation and Boltzmann transport, 5 runs (18 atoms): from 2 s (15 bands, 48 irreducible k-points) to 6 s (16 bands, 630 irreducible k-points) on 4 vCPUs (AMD EPYC), summing to 17 s.", "Together these used 6.6 vCPU-hours."]}}